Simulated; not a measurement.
{"material": "amorphous Si₅₇B₃₁Al₁₂ oxynitride with 15% N", "nominal_atomic_percent": {"Al": 4.51, "B": 11.65, "N": 9.36, "O": 53.05, "Si": 21.42}, "how_its_cells_were_made": "The learned potential PET-MAD-S 1.6 cooled 6 melts of about 99 atoms (starting temperature 4100 to 4500 K) at 110 to 120 K/ps, with its pressure corrected to DFT's, to 45% of their starting temperature, and then to 300 K in a few ps. VASP, in r²SCAN+rVV10 without spin, then relaxed each glass's atoms and volume at 0 K. Springs kept the hot anions from pairing. So fast a quench leaves more disorder than a real glass has, and the composition may really crystallise or unmix.", "cell": "Number 4 of 6. One cell's values scatter about the glass's.", "atoms_in_the_cell": {"Al": 5, "B": 12, "N": 9, "O": 54, "Si": 21}, "structure": {"method": "A learned potential's quench, last relaxed in r²SCAN+rVV10 by our DFT code.", "cubic_cell_side_angstrom": 10.977, "positions_angstrom": {"Al": [[3.23, 8.22, 6.16], [5.33, 1.67, 5.37], [4.73, 6.86, 7.94], [6.52, 1.31, 2.43], [2.51, 3.59, 8.25]], "B": [[8.51, 5.01, 8.0], [8.72, 8.21, 5.05], [9.02, 4.62, 2.8], [4.37, 4.44, 10.46], [9.99, 0.01, 10.61], [2.86, 10.41, 8.56], [6.43, 4.61, 9.03], [0.99, 9.33, 7.56], [3.85, 1.26, 7.48], [10.3, 0.03, 6.98], [6.31, 7.74, 4.69], [7.65, 6.0, 1.09]], "N": [[5.7, 3.88, 10.01], [8.36, 4.88, 4.1], [4.14, 10.06, 9.16], [9.78, 7.31, 5.36], [5.0, 0.52, 6.92], [3.79, 3.23, 0.24], [1.5, 5.4, 8.09], [6.06, 1.32, 0.74], [1.42, 8.52, 6.5]], "O": [[7.66, 9.46, 0.31], [1.15, 6.24, 5.32], [5.84, 0.57, 3.98], [6.1, 9.04, 4.43], [9.63, 9.08, 2.1], [3.82, 2.58, 7.64], [1.8, 6.23, 10.78], [5.03, 8.19, 0.12], [3.49, 6.48, 6.69], [8.45, 5.11, 6.65], [3.47, 7.38, 9.21], [6.76, 9.81, 8.6], [0.71, 5.42, 1.98], [6.54, 6.49, 1.73], [10.29, 6.79, 10.93], [2.36, 4.08, 6.09], [1.09, 2.96, 1.1], [3.23, 7.91, 4.49], [8.66, 5.28, 1.67], [7.67, 4.17, 8.65], [6.46, 3.03, 5.48], [7.39, 2.68, 3.04], [2.51, 0.92, 0.34], [9.03, 2.56, 5.17], [5.96, 5.8, 8.43], [9.1, 10.73, 9.61], [10.05, 3.71, 2.75], [1.03, 10.39, 2.03], [3.89, 2.46, 4.68], [1.88, 9.47, 8.62], [4.1, 7.09, 2.28], [7.62, 10.73, 2.68], [5.5, 6.7, 4.52], [2.69, 0.53, 7.8], [3.52, 4.8, 9.27], [10.79, 9.99, 7.69], [1.69, 2.78, 9.54], [7.75, 6.28, 10.73], [2.57, 9.29, 0.17], [3.54, 5.14, 4.03], [8.55, 9.39, 4.52], [10.38, 0.18, 5.59], [7.55, 7.35, 5.28], [4.83, 8.57, 7.12], [0.34, 10.72, 10.49], [0.51, 8.7, 4.01], [9.45, 0.37, 0.87], [9.4, 0.99, 7.43], [4.5, 5.64, 0.22], [0.92, 7.89, 1.62], [1.6, 3.47, 3.62], [8.68, 8.18, 9.24], [9.41, 5.79, 8.67], [7.64, 0.35, 5.54]], "Si": [[0.48, 7.74, 5.28], [7.7, 3.28, 4.51], [7.12, 10.37, 4.29], [2.92, 3.71, 4.54], [0.64, 3.84, 2.37], [2.02, 5.62, 6.54], [9.06, 6.76, 9.91], [2.26, 2.51, 0.05], [3.8, 8.78, 10.25], [5.09, 6.83, 1.05], [5.31, 10.11, 7.89], [4.01, 6.68, 3.82], [0.25, 9.05, 2.48], [1.61, 10.58, 0.52], [2.41, 6.02, 9.35], [0.63, 6.54, 0.84], [5.35, 2.56, 0.05], [8.57, 10.14, 1.48], [8.68, 5.96, 5.34], [9.04, 1.13, 5.84], [7.98, 9.58, 9.67]]}}, "density": {"method": "The volume that VASP's r²SCAN+rVV10 gave after the learned potential's quench.", "known_error": "It was 4% from the measured density (root mean square) in 45 oxide glasses and dense films.", "g_per_cm3": 2.32}, "thermal_conductivity": {"method": "Calculated by the harmonic theory of Allen and Feldman, in r²SCAN+rVV10 without spin, by our plane-wave PAW DFT code. That relaxed the cell's atoms again at its volume, to 0.003 eV/Å, and found its force constants by perturbation theory, at 500 eV and Γ. They were interpolated to 4×4×4 wavevectors, with the long-ranged forces of the Born charges. A mode's diffusivity sums its couplings to the others by the heat flux, and we gave that sum's delta function a Gaussian's standard deviation of 1.7 meV, which is four spacings of the lower half of the modes. The modes have Bose–Einstein statistics, and the structure is frozen at every temperature. Anharmonicity, the long free paths of sound waves, any electrons' heat and a film's interfaces are left out.", "known_error": "It usually reads low, and it failed its check on films. For about 55 bulk oxide glasses at room temperature, it gave a median 0.8 of the measured value, and 0.65 to 1.1 for eight in ten. About a quarter of those were measured as diffusivities, which we multiplied by our own heat capacities. For 19 oxide and nitride films the median was 0.8 too, but that range was 0.5 to 1.6, and it predicted the changes between one laboratory's films no better than assuming none. In–Zn and In–Ga–Zn oxides read 0.45 to 0.75, and no oxide of Hf or Zr could be checked. Other temperatures are nearly unchecked, and the cold values can be much lower still, as Si₃N₄'s was at 100 K.", "at_300_k_w_per_m_k": 0.856, "along_x_y_and_z_at_300_k_w_per_m_k": [0.847, 0.835, 0.884], "by_temperature_w_per_m_k": {"100 K": 0.406, "150 K": 0.575, "200 K": 0.697, "250 K": 0.787, "300 K": 0.856, "400 K": 0.95, "500 K": 1.01, "600 K": 1.05}}, "dielectric_response": {"method": "Perturbation theory in r²SCAN+rVV10 by our DFT code, on a shifted 2×2×2 mesh, with the ions' part from the harmonic modes at Γ. One soft mode can dominate that part in a cell.", "known_error": "These weren't themselves checked against measurements. In 356 oxide cells both constants were a median 2% above those of a method in VASP, whose static constant erred by about 25% against measured oxides. That one was 1.6 to 1.8 times too high for five of nine films with much La or Zr, and only 0.4 to 0.6 of the four highest measured constants, those of Nb₂O₅, SrTa₂O₆, LaLuO₃ and a bismuth borate.", "electronic_dielectric_constant": 2.45, "static_dielectric_constant": 4.69, "mean_born_charges_e": {"Al": 2.67, "B": 2.12, "N": -1.86, "O": -1.65, "Si": 3.2}}, "run_times": ["r²SCAN+rVV10 relaxation, perturbation theory with a field and Allen–Feldman sums in our DFT code (101 atoms): 391 s on 16 vCPUs (AMD EPYC)."]}